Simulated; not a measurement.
{"formula": "BAs", "space_group": "F-43m", "property": "relaxed structure and formation energy", "method": {"name": "r²SCAN", "program": "dft", "known_error": "On compounds other than oxides and halides in our tests, it missed measured formation enthalpies by 0.06 eV per atom and volumes by 1.6% on average. Its competing phases and elements may have used one too. Put on one zero, their energies agreed within 0.13 meV per atom in nine of ten, but about one magnetic run in fifty ended in another state."}, "notes": ["A learned potential took the relaxation's first steps, and DFT finished it. No distortion of lower symmetry was looked for, except any that an order of spins or orbitals brings, so the crystal may be unstable against one.", "The hull is built from a list of measured and predicted phases of these elements, in the same method. Most of those were relaxed by a learned potential and then loosely by DFT, which in a few left the potential's cell as it was.", "The gap in r²SCAN is typically 20 to 30% too narrow, by our tests."], "structure": {"cell": {"a": 4.784}, "sites": [["B", "4a", 0, 0, 0], ["As", "4c", 0.25, 0.25, 0.25]], "relaxed_in": "r²SCAN", "before_relaxation": {"source": "a measured one from the Crystallography Open Database", "space_group": "F-43m", "cell": {"a": 4.777}, "sites": [["B", "4a", 0, 0, 0], ["As", "4c", 0.25, 0.25, 0.25]]}}, "values": {"formation_energy_eV_per_atom": -0.104, "energy_above_hull_meV_per_atom": 19, "cohesive_energy_eV_per_atom": 4.63, "band_gap_eV": 1.38, "gap_is_direct": false, "least_direct_gap_eV": 3.44, "density_g_per_cm3": 5.2, "volume_Å3_per_atom": 13.68, "magnetic_order": "none", "dimensions_of_bonding": 3, "is_polar": false, "nearest_neighbours_Å": {"B–As": 2.07}, "neighbours": {"B": "4 As at 2.07 Å", "As": "4 B at 2.07 Å"}, "lowest_mixture_of_other_formulas": [{"formula": "B6As", "space_group": "R-3m", "share_of_atoms": 0.583, "formation_energy_eV_per_atom": -0.21, "structure_is_from": "the Materials Project"}, {"formula": "As", "share_of_atoms": 0.417}], "energy_above_that_mixture_meV_per_atom": 19}, "measured": ["Measured at an unlisted temperature: a = 4.777 Å (Wyckoff, Crystal Structures, volume 1, 1963; COD 9008833). The relaxed volume is 0.4% larger.", "The measured band gap is 1.82 eV, an indirect gap, at room temperature, by optical absorption, on a single crystal, taken here to be of the form with space group F-43m (Kang et al., arXiv:1911.11281, 2019).", "The measured least direct gap is about 4.12 eV, at room temperature, by spectroscopic ellipsometry, on single crystals (Song et al., arXiv:1911.04914, 2019).", "The measured bulk modulus is 148 GPa, at room temperature, from the elastic constants, on single crystals (Mahat et al., Physical Review Materials, 2021).", "The measured linear thermal expansion is 3.85 × 10⁻⁶/K, at 298 K, by x-ray diffraction (Kang et al., arXiv:1911.11281, 2019).", "The measured Grüneisen parameter is 0.82, at room temperature, from expansion and heat capacity (Kang et al., arXiv:1911.11281, 2019).", "The measured thermal conductivity of the lattice is 1320 W/(m K), at room temperature, by time-domain thermoreflectance, on a single crystal (Kim et al., Advanced Science, 2025).", "The measured highest Raman-active phonon that isn't an LO mode is 698 cm⁻¹, with boron enriched in boron-11, at 294 K, by Raman spectroscopy, on a single crystal (Sun et al., arXiv:1910.02152, 2019).", "The measured refractive index is 3.04, in the near infrared, at room temperature, from transmittance and reflectance, on single crystals (Song et al., arXiv:1911.04914, 2019).", "The measured elastic constants are C₁₁ = 291 GPa, C₁₂ = 76 ± 13 GPa and C₄₄ = 173 GPa, at room temperature, by picosecond interferometry, on single crystals (Mahat et al., Physical Review Materials, 2021).", "A measured gap includes the effects of vibrations and of spin–orbit coupling, which usually narrow it, and an optical one is lower again by the exciton's binding. Where the gap is indirect, a value that isn't said to be direct or indirect may be the lowest direct gap.", "Measured: band gap 1.83 eV (zincblende, single crystal, UV-Vis transmission).", "Measured: band gap 1.82 eV (zincblende).", "Measured: band gap 1.8 eV (approximate value).", "Measured: density 5.22 g/cm³.", "Measured: density 5.22 g/cm³ (zincblende, 300 K).", "Measured: smallest direct gap 4.12 eV (zinc blende, 300 K, spectroscopic ellipsometry).", "Measured: volume 13.63 Å³/atom (diffraction)."], "notes_on_the_results": {"notes": ["Through its 4 As, B shares corners with 12 B (B–As–B 109°).", "The formation energy is relative to α-rhombohedral B and black As (not its usual form).", "Another structure of this formula, one from the Materials Project in space group P6_3mc, lies 12 meV per atom above the crystal.", "The relaxed crystal is itself among the listed phases, one from the Materials Project, and the Materials Project or the COD lists a sample in its space group.", "No moments survive from a start with parallel spins.", "The band gap is indirect, from Γ to a point near k = (0.78, 0, 0). The least direct gap lies at Γ. Here k is in the reciprocal axes of the conventional cell."]}, "run_times": {"relaxation_and_ground_state": ["r²SCAN single point, 2 runs (2 atoms): 2 s (7×7×7 k-mesh, spin-polarised) and 3 s (11×11×11 k-mesh) on 4 vCPUs (AMD EPYC).", "r²SCAN relaxation (2 atoms, 7×7×7 k-mesh, 4 steps): 3 s on 4 vCPUs (Intel Xeon 6975P-C).", "r²SCAN single point with band energies, 2 runs (2 atoms, 7×7×7 k-mesh): 2 s (bands at 8 k-points) and 5 s (bands at 73 k-points) on 4 vCPUs (AMD EPYC).", "Together these used 60 vCPU-seconds."]}}